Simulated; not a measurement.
{"formula": "Na3LiPu2S6", "space_group": "C2/m", "property": "magnetic ground state among collinear orders", "method": {"name": "r²SCAN", "program": "dft", "known_error": "On compounds of Ce, Yb and the actinides in our tests, it told rightly whether a magnet has a net moment or is an antiferromagnet in 29 of 41, and gave moments to 30 of 43 that have no magnetic order."}, "notes": ["The moments are spins alone, and a site's is that within a sphere whose radius is about 0.4 of its atom's shortest bond.", "A label such as S1 counts that element's sites, in the structure's order.", "The values with spin–orbit coupling rest on a further run, with no atom moved and the spins started along c. All the others leave it out. A small change in an actinide's spin doesn't show that the coupling matters little.", "A partly filled 5f shell has several states in r²SCAN, and a calculation can end in one that is up to 0.1 eV per atom above the lowest, with another gap and another ranking of the magnetic orders.", "The moments on plutonium are the spins alone, without the orbital moment, which opposes the spin and is usually as large or larger. The real moments on plutonium, and their order, may be quite different, or they may vanish. With five 5f electrons plutonium's real moment is about 1 μB at most, and with six it is zero, so a larger spin here doesn't mean a larger real moment.", "r²SCAN puts the filled 5f levels of plutonium too high and the empty ones too low, so the real gap may be much wider than r²SCAN's."], "caution": "Some of these results are doubtful; see the notes after them.", "values": {"magnetic_order": "ferromagnetic", "kind_of_order_is_decided_in_this_method": false, "net_moment_μB_per_formula_unit": 8.0, "magnetisation_T": 0.35, "site_moments_μB": {"Pu": 4.02, "S1": -0.08, "S2": -0.1}, "with_spin_orbit": {"sizes_of_spin_moments_μB": {"Pu": 3.82}, "net_spin_moment_μB_per_formula_unit": 7.72}, "without_it_on_the_same_k_points": {"sizes_of_spin_moments_μB": {"Pu": 4.02}, "net_spin_moment_μB_per_formula_unit": 8.0}}, "structure": {"cell": {"a": 6.832, "b": 11.986, "c": 6.931, "beta": 109.47}, "sites": [["Na", "2a", 0, 0, 0], ["Na", "4g", 0, 0.3385, 0], ["Li", "2d", 0, 0.5, 0.5], ["Pu", "4h", 0, 0.1668, 0.5], ["S", "4i", 0.2305, 0, 0.7258], ["S", "8j", 0.2471, 0.3272, 0.7257]], "relaxed_in": "r²SCAN", "starting_structure": "a calculated one from the Alexandria database"}, "ground_state": {"method": "r²SCAN", "program": "dft", "energy_above_hull_meV_per_atom": 2}, "notes_on_the_results": {"notes": ["By their coarse meshes of k-points, the list's energies can be several meV off.", "The magnetic order is undecided, since the lowest states are too close to rank with confidence. One of them has opposed spins and no net moment, and the values are for another.", "This is the lowest state found from 13 collinear starts. The list's distances and energies, per Pu, are from rougher runs with fewer k-points, on the structure relaxed from parallel spins. With the full k-points, and relaxed only where that promised a gain, the best other state lies 0.5 meV per Pu higher. The gap depends on the order: in r²SCAN and on the same k-points, another state, with opposed spins and no net moment, has a gap that is 0.05 eV wider. In the rougher runs, an opposed order at +3.8 meV per Pu has a gap in r²SCAN that is 0.21 eV wider than parallel spins'. The list leaves out further states, from +5.5 up."]}}